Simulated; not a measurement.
{"formula": "CeNH", "space_group": "F-43m", "property": "band gap", "method": {"name": "HSE06, without phonons or spin–orbit coupling, but for the values that name the coupling", "program": "dft", "known_error": "In our three tests on gaps that end in an empty f level, HSE06 without spin–orbit coupling lay 0 to 1.1 eV above the measured optical gap."}, "notes": ["HSE06's band edges were sought on its k-mesh, at points where the ground state's bands lie at or near their edges, and where its own levels pointed to a narrower gap. So a place that symmetry doesn't fix is usually taken from those bands, and is only rough.", "The change that spin–orbit coupling makes to the gap is from HSE06 made self-consistent with it.", "Coordinates of k are in the reciprocal axes of the conventional cell."], "structure": {"cell": {"a": 5.422}, "sites": [["Ce", "4a", 0, 0, 0], ["N", "4c", 0.25, 0.25, 0.25], ["H", "4d", 0.75, 0.75, 0.75]], "relaxed_in": "r²SCAN", "starting_structure": "a calculated one from the Alexandria database"}, "values": {"band_gap_eV": 2.59, "gap_type": "indirect", "valence_top_at": "near k = (0.4, 0.4, 0.4)", "conduction_bottom_at": "X", "least_direct_gap_eV": 2.7, "least_direct_gap_at": "X", "band_gap_with_spin_orbit_eV": 2.48, "valence_top_with_spin_orbit_at": "W", "least_direct_gap_with_spin_orbit_eV": 2.6}, "ground_state": {"method": "r²SCAN", "program": "dft", "energy_above_hull_meV_per_atom": 0, "band_gap_eV": 1.76, "magnetic_order": "none"}, "run_times": {"this_property": ["HSE06 single point with band energies (3 atoms, 6×6×6 k-mesh, bands at 6 k-points): 19 s on 16 vCPUs (AMD EPYC).", "r²SCAN+SOC single point with band energies (3 atoms, 5×5×5 k-mesh, with a search for the band edges over many further k-points): 5 s on 4 vCPUs (AMD EPYC).", "HSE06+SOC single point with band energies (3 atoms, 6×6×6 k-mesh, bands at 3 k-points): 35 s on 16 vCPUs (AMD EPYC).", "Together these used 15 vCPU-minutes."]}}